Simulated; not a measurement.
{"material": "Ag(111) on Ru-ended RuSi(111) (caesium chloride structure)", "family": "metal films on silicides and a germanide", "design": {"metal": "Ag(111)", "substrate": "RuSi(111):Ru"}, "interface": "Ag(111) on Ru-ended RuSi(111) (caesium chloride structure)", "metal_structure": "fcc", "model": "A clean film on a clean face, at 0 K. It is strained to a common cell with at least six of its atoms to a layer, and never to a smaller one or a multiple of that, even where the two lattices match, so it usually meets the face at many different sites. The work of adhesion is the work to part them, or twice the metal's surface energy if that is less. The contact angle follows from it by the Young–Dupré equation.", "method": "r²SCAN+rVV10 with PAW at 450 eV, in the DFT code. The learned potential PET-MAD searched for the face's reconstruction and the film's placing, and DFT relaxed the lowest that it found, with the ceramic's lower half held and the film's outer layers rigid. There is no dipole correction. Each material's crystal and surface energy, and an insulator's band edges, were calculated once beforehand, and aren't among this design's timed runs.", "check_against_measurements": {"summary": "No measurement of wetting was found for these crystals, so the values are unchecked. On insulating oxides and halides, the same method's changes were 0.73 J/m² off, against 0.84 for predicting none.", "properties": {}}, "known_limit": "The work to part is the strained film's, while the metal's surface energy is the unstrained one. The contact angle, the cap on the work of adhesion and any interface energy therefore mix the two, and may be biased where the strain changes the film's area by over 5%, as it does in this cell. The size of that bias wasn't calculated.", "warnings": ["This face's ending names its highest atoms, or an ionic crystal's highest cation, which needn't make up its whole outer plane."], "work_of_adhesion_J_per_m2": 2.48, "work_to_part_J_per_m2": 2.5, "work_to_part_before_sides_relax_J_per_m2": 2.77, "work_to_part_by_PET_MAD_J_per_m2": 1.97, "given_back_as_sides_relax_J_per_m2": {"film": 0.23, "ceramic": 0.05}, "contact_angle_degrees": 0, "metal_surface_energy_J_per_m2": 1.24, "ceramic_surface_energy_mean_of_both_faces_J_per_m2": 2.55, "first_layer_above_highest_ceramic_atom_angstrom": 2.19, "first_layer_to_nearest_ceramic_atom": {"Ag–Ru": {"least_angstrom": 2.68, "mean_angstrom": 2.77, "film_atoms": 9, "film_atoms_near_the_least": 9, "near_means_within_angstrom": 0.35}, "Ag–Si": {"least_angstrom": 2.79, "mean_angstrom": 3.25, "film_atoms": 9, "film_atoms_near_the_least": 5, "near_means_within_angstrom": 0.35}}, "in_the_top_angstrom_of_a_cell_of_the_bare_face": "1 Ru and 1 Si", "area_angstrom2": 58.6, "film_principal_strains": [-0.0486, -0.0486], "angle_as_laid_between_film_shortest_in_plane_bond_and_face_shortest_repeat_degrees": 0.0, "k_mesh": [4, 4, 1], "crystals": ["RuSi is indexed in Pm-3m, with a = 2.908 Å, as DFT relaxed it. It started from the Materials Project's entry mp-381, which PET-MAD relaxed first."], "structure_relaxed_by_PET_MAD": {"cell_angstrom": [[8.225, 0.0, 0.0], [-4.113, 7.123, 0.0], [0.0, 0.0, 28.166]], "elements": ["Ru", "Ru", "Ru", "Ru", "Si", "Si", "Si", "Si", "Ru", "Ru", "Ru", "Ru", "Si", "Si", "Si", "Si", "Ru", "Ru", "Ru", "Ru", "Si", "Si", "Si", "Si", "Ru", "Ru", "Ru", "Ru", "Si", "Si", "Si", "Si", "Ru", "Ru", "Ru", "Ru", "Si", "Si", "Si", "Si", "Ag", "Ag", "Ag", "Ag", "Ag", "Ag", "Ag", "Ag", "Ag", "Ag", "Ag", "Ag", "Ag", "Ag", "Ag", "Ag", "Ag", "Ag", "Ag", "Ag", "Ag", "Ag", "Ag", "Ag", "Ag", "Ag", "Ag", "Ag", "Ag", "Ag", "Ag", "Ag", "Ag", "Ag", "Ag", "Ag"], "positions_angstrom": [[-0.005, 4.597, 12.782], [2.056, 1.228, 12.9], [4.112, 4.825, 12.9], [6.169, 1.23, 12.898], [-0.002, 0.048, 12.267], [-2.121, 3.564, 12.222], [4.111, -0.002, 12.283], [2.114, 3.566, 12.233], [-2.037, 5.95, 11.216], [-0.001, 2.334, 11.16], [2.033, 5.948, 11.218], [4.11, 2.392, 11.2], [-0.0, 4.751, 10.439], [2.046, 1.183, 10.494], [4.111, 4.768, 10.499], [6.176, 1.182, 10.495], [-0.002, -0.025, 9.576], [-2.062, 3.569, 9.582], [4.112, 0.012, 9.583], [2.06, 3.57, 9.58], [-2.056, 5.936, 8.771], [0.0, 2.374, 8.771], [2.056, 5.936, 8.771], [4.113, 2.374, 8.771], [0.0, 4.749, 7.965], [2.056, 1.187, 7.965], [4.113, 4.749, 7.965], [6.169, 1.187, 7.965], [-4.112, 7.123, 7.002], [-2.056, 3.562, 7.002], [0.0, 7.123, 7.002], [2.057, 3.562, 7.002], [-2.056, 5.936, 6.351], [0.0, 2.374, 6.351], [2.057, 5.936, 6.351], [4.113, 2.374, 6.351], [0.0, 4.749, 5.5], [2.057, 1.187, 5.5], [4.113, 4.749, 5.5], [6.169, 1.187, 5.5], [2.761, 8.189, 15.561], [5.532, 3.406, 14.955], [8.227, 8.169, 14.936], [4.113, 5.76, 15.566], [10.929, 3.405, 14.965], [5.46, 8.193, 15.562], [9.879, 5.936, 14.41], [8.231, 3.604, 15.37], [6.574, 5.941, 14.417], [4.096, 8.706, 17.948], [6.827, 3.95, 17.808], [1.302, 8.662, 17.832], [5.535, 6.322, 17.887], [4.092, 3.939, 17.699], [6.886, 8.664, 17.847], [2.659, 6.323, 17.881], [9.581, 3.954, 17.829], [8.21, 6.219, 16.905], [9.577, 2.377, 20.313], [8.206, 4.751, 20.313], [6.835, 2.377, 20.313], [6.835, 7.126, 20.313], [5.464, 4.751, 20.313], [4.093, 2.377, 20.313], [4.093, 7.126, 20.313], [2.722, 4.751, 20.313], [1.351, 7.126, 20.313], [2.722, 7.917, 22.666], [5.464, 3.168, 22.666], [8.206, 7.917, 22.666], [4.093, 5.543, 22.666], [10.948, 3.168, 22.666], [5.464, 7.917, 22.666], [9.577, 5.543, 22.666], [8.206, 3.168, 22.666], [6.835, 5.543, 22.666]]}, "structure_relaxed_by_DFT": {"cell_angstrom": [[8.225, 0.0, 0.0], [-4.113, 7.123, 0.0], [0.0, 0.0, 28.166]], "elements": ["Ru", "Ru", "Ru", "Ru", "Si", "Si", "Si", "Si", "Ru", "Ru", "Ru", "Ru", "Si", "Si", "Si", "Si", "Ru", "Ru", "Ru", "Ru", "Si", "Si", "Si", "Si", "Ru", "Ru", "Ru", "Ru", "Si", "Si", "Si", "Si", "Ru", "Ru", "Ru", "Ru", "Si", "Si", "Si", "Si", "Ag", "Ag", "Ag", "Ag", "Ag", "Ag", "Ag", "Ag", "Ag", "Ag", "Ag", "Ag", "Ag", "Ag", "Ag", "Ag", "Ag", "Ag", "Ag", "Ag", "Ag", "Ag", "Ag", "Ag", "Ag", "Ag", "Ag", "Ag", "Ag", "Ag", "Ag", "Ag", "Ag", "Ag", "Ag", "Ag"], "positions_angstrom": [[0.001, 4.635, 12.769], [2.083, 1.209, 12.854], [4.113, 4.816, 12.854], [6.139, 1.208, 12.855], [-0.0, 0.045, 12.2], [-2.098, 3.557, 12.161], [4.114, -0.022, 12.191], [2.1, 3.558, 12.162], [-2.037, 5.945, 11.194], [0.001, 2.339, 11.16], [2.04, 5.945, 11.193], [4.113, 2.389, 11.175], [0.001, 4.753, 10.413], [2.05, 1.181, 10.449], [4.114, 4.757, 10.457], [6.177, 1.181, 10.449], [0.001, -0.028, 9.587], [-2.056, 3.569, 9.594], [4.114, 0.01, 9.586], [2.058, 3.568, 9.593], [-2.056, 5.936, 8.771], [0.0, 2.374, 8.771], [2.056, 5.936, 8.771], [4.113, 2.374, 8.771], [0.0, 4.749, 7.965], [2.056, 1.187, 7.965], [4.113, 4.749, 7.965], [6.169, 1.187, 7.965], [-4.112, 7.123, 7.002], [-2.056, 3.562, 7.002], [0.0, 7.123, 7.002], [2.057, 3.562, 7.002], [-2.056, 5.936, 6.351], [0.0, 2.374, 6.351], [2.057, 5.936, 6.351], [4.113, 2.374, 6.351], [0.0, 4.749, 5.5], [2.057, 1.187, 5.5], [4.113, 4.749, 5.5], [6.169, 1.187, 5.5], [2.769, 8.251, 15.48], [5.524, 3.436, 14.893], [8.22, 8.217, 14.935], [4.108, 5.807, 15.463], [10.911, 3.438, 14.892], [5.444, 8.249, 15.478], [9.823, 5.975, 14.461], [8.216, 3.659, 15.342], [6.616, 5.973, 14.45], [4.107, 8.712, 17.859], [6.838, 3.957, 17.753], [1.321, 8.666, 17.764], [5.53, 6.326, 17.786], [4.106, 3.939, 17.554], [6.894, 8.664, 17.76], [2.682, 6.327, 17.784], [9.603, 3.957, 17.747], [8.217, 6.245, 16.908], [9.579, 2.363, 20.188], [8.208, 4.737, 20.188], [6.837, 2.363, 20.188], [6.837, 7.112, 20.188], [5.466, 4.737, 20.188], [4.095, 2.363, 20.188], [4.095, 7.112, 20.188], [2.724, 4.737, 20.188], [1.353, 7.112, 20.188], [2.724, 7.903, 22.54], [5.466, 3.154, 22.54], [8.208, 7.903, 22.54], [4.095, 5.529, 22.54], [10.95, 3.154, 22.54], [5.466, 7.903, 22.54], [9.579, 5.529, 22.54], [8.208, 3.154, 22.54], [6.837, 5.529, 22.54]]}, "work_of_adhesion_is_capped": "The calculated work to part is larger than the metal's own work of cohesion, so the work of adhesion is the latter. The work to part is the interface's, and a margin of under about 0.1 J/m² doesn't settle which would break first.", "run_times": ["search of a film's placings with PET-MAD (76 atoms): 64 s on 16 vCPUs (AMD EPYC).", "r²SCAN+rVV10 relaxation of a slab, 5 runs (36 to 76 atoms): 32 to 402 s each on 16 vCPUs (AMD EPYC)."]}